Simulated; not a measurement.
{"step": "MoCl4* + Si* → MoCl3* + SiCl*", "covered_by": "Si*, 12 in the cell, or 10.7 a nm²", "face": "Mo(110)", "about": "Part of a network of reactions for the thermal atomic layer deposition of Mo on itself. The slab was cut from the crystal at rev-vdW-DF2's lattice (a = 3.149 Å), and is 6.7 Å thick, with its lowest 50% of atoms held. In rev-vdW-DF2's tests of this slab with Cl, CO and an adatom, a finer k-mesh than the energies' moved an energy of adsorption by up to 0.03 eV (1.5%), a wider cell (where the site was the same) by 0.02 eV (0.8%), and more held layers by 0.02 eV (0.9%), where the percentages are of those energies' mean size. ", "method": "Plane-wave PAW DFT in our DFT code. rev-vdW-DF2 made the structures and vibrations, from starts that learned potentials proposed, and r²SCAN+rVV10, optB88-vdW and RPBE are single points on those structures. optB88-vdW is close kin to rev-vdW-DF2, so their agreement shows little. RPBE has no dispersion, so it binds large fragments too weakly, to the slab and to each other. A star marks what is adsorbed. Energies are electronic, with no zero-point energy unless they say so. PET-MAD ran with D3 dispersion. The slab is Mo64, with its lowest 32 atoms held, in a cell of 1.12 nm² by 25 Å, with a dipole correction. Its k-mesh is 2×2 shifted for structures and 3×3 for energies, which are extrapolated from a Gaussian smearing of 0.2 eV. Each energy had a search for lower electronic states. rev-vdW-DF2's also tested for a magnet, and the other methods have spin only where it found one. In a bond or a structure the slab's atoms are marked (s) and the layer's (l), and z is from the slab's highest atom under the layer alone. Atoms count as bonded within 1.22 times the sum of their covalent radii plus 0.1 Å, and hollows of different stacking aren't told apart. Wavenumbers are with the slab held still, so by the reduced mass the stretch of a bond to one of its atoms is too low, by up to about half where that atom is much the lighter. The layer is held still too, so the stretch of a heavy atom's bond to one of its light atoms can be several times too low. The layer serves as the surface. Its atoms stay near their places in the lowest arrangement found in which all touch the slab, and none of the slab's moves by over about 1.8 Å. Each energy is taken against that layer alone. Whatever the equation names is added to the whole layer. Whether such a layer would form, or last at a process's temperature, isn't tested here. Each reactant and product is at its lowest found, in a cell of its own with the whole layer.", "the_layer_alone_in_rev-vdW-DF2": {"copies_by_their_bonds": {"Si to 4 Mo": 8, "Si to 3 Mo": 4}, "contacts_of_bonding_length_between_copies": {"Si–Si": 12}}, "search": "The learned potential PET-MAD began 36 scans and 80 guesses with the bonds half made, and refined the lowest. DFT tried 2 of its lowest paths, and a lower one may exist. Moves between sites are taken to be faster than the step.", "known_errors": ["Against 15 barriers of small molecules on Ru, Rh, Ir and NiAl, derived from measurements (three are those of functionals that match molecular beams, one of them RPBE), the mean absolute error was 0.41 eV (46% of the mean size) in rev-vdW-DF2, 0.50 (55%) in r²SCAN+rVV10, 0.35 (39%) in optB88-vdW and 0.16 (18%) in RPBE. On average rev-vdW-DF2 put the 7 from the gas 0.56 eV (77%) too low, the 5 splittings on the surface 0.29 eV (31%) too low and the 3 recombinations 0.28 eV (22%) too high. In rev-vdW-DF2, 29 differences between them of over 0.2 eV (0.87 on average) were 58% off, and 86% had the right sign. So rev-vdW-DF2 missed our pass mark (0.2 eV and 25%, with differences under 50% off and 85% right in sign). RPBE met it. Trends between faces are barely tested. No measured case had a halogen, a precursor or a large ligand, or was on Mo or a silicide.", "In all 26 whole reactions that were checked against tabulated enthalpies (of metal halides, carbonyls and RuO₄), all four methods put the way from the gaseous precursor to the film too far uphill, by a mean 1.6 to 1.9 eV a molecule (47% to 57% of the mean size). Their spread doesn't show this error, and how it's shared among the steps is unknown.", "That check is of clean faces. Among spectators only two values were checked, water's binding among O on Ru and CO's barrier to burning among O on Rh (with 0.44 of a layer, against the measured 0.5), and the mean absolute error was 0.18 eV (20% of the mean size) in rev-vdW-DF2, 0.33 (37%) in r²SCAN+rVV10, 0.18 (21%) in optB88-vdW and 0.27 (30%) in RPBE. These are too few for a pass.", "A lower arrangement may exist. A fragment that is no step's reactant has seldom had such a start.", "Of 161 random states and tops on covered faces, a search twice as long from another seed found one lower by over 0.1 eV for 29 (18%), by 1.12 eV at most, and only a higher one for 25. It found one for 1 of the 2 that had none.", "In 14 random cases with no spin in the narrower cells, VASP's r²SCAN+rVV10 gave the saddles' heights over their two ends within 0.008 eV of this program's on average (1.0% of their mean size), and 0.04 eV at worst."], "outcome": "The top is a saddle that was converged on DFT's forces, with a negative curvature along its mode. DFT relaxations from its two sides gave the structures before and after it. Those could stop at 0.05 eV/Å, so either may be a shelf and no true minimum.", "top_above_the_reactants_eV": {"covered": {"rev-vdW-DF2": 0.17, "r²SCAN+rVV10": 0.23, "optB88-vdW": 0.21, "RPBE": 0.5, "range": "0.33 eV, 119% of their mean size (0.06 eV without RPBE)"}}, "rates": {"about": "By transition-state theory, at kT/h over the highest in free energy of the top and the two sides, with no tunnelling, diffusion or count of equivalent paths. Where two fragments meet, a constant is per site, and is to be multiplied by both coverages. The adsorbate's atoms vibrate harmonically on a rigid slab, with imaginary modes and those under 50 cm⁻¹ raised to that, which understates the entropy of what is loosely bound. They leave out the layer's own vibrations and the entropy of its arrangements. The products apart have no energy here, so no rise to them is counted.", "°C": [200, 300, 400], "forward": {"rev-vdW-DF2_zero_point_change_to_the_top_eV": 0.01, "rev-vdW-DF2_prefactor_over_the_top_at_300_°C_per_s": "2.0e+11", "log10_rate_constant_per_s": {"rev-vdW-DF2": [9.5, 9.8, 10.0], "r²SCAN+rVV10": [8.7, 9.2, 9.5], "optB88-vdW": [9.0, 9.4, 9.6], "RPBE": [5.8, 6.8, 7.4], "range": [3.7, 3.0, 2.6], "range_without_RPBE": [0.8, 0.6, 0.5]}}}, "in_rev-vdW-DF2": {"apart": {"MoCl4*": "Mo to 3 Si; Cl to 1 Si (×2)", "Si*": "Si to 3 Mo and 2 Si"}, "along_the_path": {"before": {"eV_against_the_top_on_the_structures_mesh": -0.32, "parting_Mo1–Cl2_Å": 2.38, "forming_Cl2–Si6_Å": 4.48, "bonded": "Mo to 3 Mo and 3 Si; Cl to 1 Mo; Cl to 1 Si (×2); Si to 3 Mo and 3 Si"}, "top": {"eV_against_the_top_on_the_structures_mesh": 0.0, "parting_Mo1–Cl2_Å": 2.7, "forming_Cl2–Si6_Å": 2.89, "bonded": "Mo to 3 Mo and 3 Si; Cl to 1 Si (×2); Cl to 1 Mo; Si to 3 Mo and 3 Si"}, "after": {"eV_against_the_top_on_the_structures_mesh": -0.59, "parting_Mo1–Cl2_Å": 3.78, "forming_Cl2–Si6_Å": 2.1, "bonded": "Mo to 2 Mo and 3 Si; Cl to 1 Mo; Cl to 1 Si; Si to 3 Mo and 3 Si"}}, "at_the_top": {"bonds_to_the_slab_Å": {"Mo1–Si(l)": [2.41, 2.44, 2.52], "Mo1–Mo(s)": [3.23, 3.27, 3.39], "Cl2–Si(l)": [2.39], "Cl3–Mo(s)": [2.54], "Cl5–Si(l)": [2.26], "Si6–Si(l)": [2.4, 2.42, 2.7], "Si6–Mo(s)": [2.61, 2.65, 2.7]}, "own_bonds_Å": {"Mo1–Cl2": 2.7, "Mo1–Cl3": 2.45, "Mo1–Cl4": 2.37, "Mo1–Cl5": 2.55}, "bader_charge_e": -1.46, "bader_charges_e": {"Mo1": 0.85, "Cl2": -0.56, "Cl3": -0.56, "Cl4": -0.51, "Cl5": -0.6, "Si6": -0.07}, "work_function_eV": {"the_layer_alone": 5.19, "with_it": 5.7}, "wavenumbers_cm-1": "14 73 85 98 124 144 144 152 174 188 211 214 228 259 270 276 309 337", "structure_Å": "Mo1 0.00 0.00 2.94; Cl2 2.19 -0.99 4.17; Cl3 0.73 2.33 2.67; Cl4 -0.54 0.75 5.12; Cl5 -1.08 -2.11 3.87; Si6 3.44 -2.46 2.02; Mo(s) -1.65 -0.74 0.07; Mo(s) 0.17 1.77 0.25; Mo(s) 1.04 -0.80 -0.06; Si(l) -2.06 1.02 2.24; Si(l) -0.13 -2.17 1.83; Si(l) 2.34 0.00 2.00; Mo(s) 1.93 -3.42 0.07; Mo(s) 4.70 -3.42 -0.16; Mo(s) 3.78 -0.88 -0.03; Si(l) 5.80 -2.01 1.92; Si(l) 3.71 -4.86 1.91"}}, "notes": ["The equation's Si* is a further atom on the whole layer, which is often bound more weakly than the layer's own, and its coverage isn't the layer's. Handing the same piece to the layer's own atoms is another step, the plain splitting."], "doubts": ["Some of these results are doubtful; see the notes after them."], "notes_on_the_results": {"doubts": ["In rev-vdW-DF2 4 of 5 starts of MoCl4* on the clean face didn't stay as they were. The lowest of those became MoCl2* + 2 Cl*, 0.98 eV below the given state, which may be short-lived.", "On PET-MAD 63 of 64 starts of MoCl4* on the clean face broke up, so it may split as it lands. Its state is only the lowest that stayed whole.", "In rev-vdW-DF2 1 of 5 starts of Si* didn't stay as they were. The lowest of those moved an atom of the surface by 1.9 Å, 0.33 eV above the given state.", "On a rigid slab the saddle has no imaginary mode, so its lowest one is left out of the rates.", "The top moves an atom of the slab or the layer by 0.78 Å, so it doesn't simply lie on the face as that was cut."]}, "run_times": ["a search for a fragment's layers with the learned potential PET-MAD (89 atoms): 1,412 s on 16 vCPUs (AMD EPYC).", "anneals by molecular dynamics, and relaxations with a learned potential, and not DFT (76 atoms): 113 s on one shared H100.", "relaxations with a learned potential, and not DFT (76 atoms): 1 s on one shared H100.", "rev-vdW-DF2 relaxation of a slab in our DFT code, 5 runs (76 atoms): 47 to 66 s each on 16 vCPUs (AMD EPYC, Intel Xeon).", "rev-vdW-DF2 single point on a slab in our DFT code, with a search for lower electronic states, 4 runs (76 to 82 atoms): 22 to 331 s each on 16 vCPUs (AMD EPYC).", "a search for a fragment's poses with the learned potential PET-MAD (81 atoms): 683 s on 16 vCPUs (AMD EPYC).", "a search for a step's saddles with the learned potential PET-MAD (82 atoms): 3,790 s on 16 vCPUs (Intel Xeon).", "rev-vdW-DF2 search for a saddle and its ends in our DFT code, with the learned potential PET-MAD choosing the steps (82 atoms): 1,272 s on 16 vCPUs (AMD EPYC).", "r²SCAN+rVV10 single point on a slab in our DFT code, with a search for lower electronic states, 2 runs (76 to 82 atoms): 166 to 268 s each on 16 vCPUs (AMD EPYC, Intel Xeon).", "optB88-vdW single point on a slab in our DFT code, with a search for lower electronic states, 2 runs (76 to 82 atoms): 41 to 104 s each on 16 vCPUs (AMD EPYC, Intel Xeon).", "RPBE single point on a slab in our DFT code, with a search for lower electronic states, 2 runs (76 to 82 atoms): 73 to 172 s each on 16 vCPUs (Intel Xeon).", "rev-vdW-DF2 force constants of an adsorbate by finite differences in our DFT code (82 atoms): 586 s on 16 vCPUs (AMD EPYC)."]}